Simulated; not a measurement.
{"formula": "Ti2BrCl3", "space_group": "Pmn2_1", "property": "effective masses", "method": {"name": "r²SCAN+U+rVV10 without spin–orbit coupling or phonons, as the bare bands' conductivity masses, averaged over each edge's carriers at 300 K", "program": "The DFT code and BoltzTraP2 26.3.1"}, "notes": ["The layers lie in the ab plane.", "A carrier's mass is the harmonic mean over directions.", "The distance to the next band is the least at one k-point, among the states within 0.1 eV of the edge.", "A density-of-states mass is that of one band with both spins which would hold as many carriers.", "Spin–orbit coupling splits a degenerate valence top, and can make the holes' density-of-states mass lighter.", "The moments are held in their order, which a real crystal may have lost at 300 K. Another order, even of nearly the same energy, can halve or double a heavy mass.", "Values are capped at 50 mₑ. A heavier mass is only rough, and the interpolation's noise can make it far too light.", "These masses can depend strongly on the U, and with the same U two codes differed by a quarter in one of our tests. Real carriers in such a crystal may hop as small polarons, which are left out.", "Coordinates of k are in the reciprocal axes of the conventional cell.", "The remaining notes are on the crystal's structure and ground state.", "In our tests on five chlorides and bromides, the gap in r²SCAN with a U was up to 1.5 eV too narrow.", "r²SCAN+U+rVV10 can choose the wrong magnetic order, or give one to a crystal that really has none."], "caution": "Some of these results are doubtful; see the notes after them.", "structure": {"cell": {"a": 3.768, "b": 6.473, "c": 11.919}, "sites": [["Ti", "2a", 0, -0.0852, -0.0009], ["Ti", "2a", 0, 0.5805, 0.5], ["Br", "2a", 0, 0.2531, 0.8666], ["Cl", "2a", 0, 0.2478, 0.3832], ["Cl", "2a", 0, 0.5802, 0.1153], ["Cl", "2a", 0, 0.9176, 0.6138]], "relaxed_in": "r²SCAN+U+rVV10 (U = 1.4 eV on Ti)", "starting_structure": "a calculated one from the Open Quantum Materials Database"}, "values": {"electron_mass_mₑ": 5.6, "electron_masses_by_direction_mₑ": {"along b": 3.3, "along a": 5.3, "along c": 22}, "electron_mass_within_layers_mₑ": 4.1, "electron_density_of_states_mass_mₑ": 4.5, "effective_density_of_conduction_states_at_300_K_per_cm3": 2.4e+20, "conduction_bottom_at": "Γ", "distance_to_the_next_conduction_band_of_its_spin_eV": 0.0, "distance_to_the_conduction_bottom_of_the_other_spin_eV": 0.01, "hole_mass_mₑ": 9.7, "hole_masses_by_direction_mₑ": {"along a": 6.0, "along b": 7.4, "along c": "over 50"}, "hole_mass_within_layers_mₑ": 6.6, "hole_density_of_states_mass_mₑ": 11, "effective_density_of_valence_states_at_300_K_per_cm3": 8.6e+20, "valence_top_at": "zone-boundary point k = (0.5, 0, 0.5)", "distance_to_the_next_valence_band_of_its_spin_eV": 0.0, "distance_to_the_valence_top_of_the_other_spin_eV": 0.06}, "ground_state": {"method": "r²SCAN+U+rVV10", "program": "dft", "energy_above_hull_meV_per_atom": 4, "magnetic_order": "ferrimagnetic"}, "notes_on_the_results": {"notes": ["Holes, whose edge lies at the zone-boundary point k = (0.5, 0, 0.5): 5.99 mₑ along a, 7.37 along b and 150 along c, with a harmonic mean of 9.69. Within the layers the mass runs from 5.99 mₑ along a to 7.37 along b, with a harmonic mean of 6.61. Their density-of-states mass, that of one band with both spins which would hold as many carriers as all their valleys do, is 10.5 mₑ. Two bands of one spin meet at the edge, to within 5 meV. The other spin's edge lies about 0.06 eV lower.", "The remaining notes are on the crystal's structure and ground state.", "The crystal's relaxation moved far from the starting structure.", "Its opposed Ti moments are equal, as in an antiferromagnet, and it counts as ferrimagnetic only because no symmetry relates their sites."], "on_the_method": {"known_error": "We have no test on magnets or on bands as narrow as its electrons' and holes', whose masses depend strongly on the functional and the U, and whose real carriers often hop as small polarons."}}, "run_times": {"this_property": ["r²SCAN+U+rVV10 single point with band energies, 6 runs (12 atoms, 120 k-points, spin-polarised): from 10 s (bands at 1 k-point) to 53 s (bands at 320 k-points) on 16 vCPUs (AMD EPYC), summing to 3.2 min.", "BoltzTraP2, band interpolation and Boltzmann transport (12 atoms, 12 bands, 415 irreducible k-points): 5 s on 4 vCPUs (AMD EPYC).", "Together these used 52 vCPU-minutes."]}}